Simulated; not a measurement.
{"formula": "Sr2EuCu2NbO8", "space_group": "I4/mcm", "property": "effective masses", "method": {"name": "r²SCAN without spin–orbit coupling or phonons, as the bare bands' conductivity masses, averaged over each edge's carriers at 300 K", "program": "The DFT code and BoltzTraP2 26.3.1"}, "notes": ["A carrier's mass is the harmonic mean over directions.", "The distance to the next band is the least at one k-point, among the states within 0.1 eV of the edge.", "A density-of-states mass is that of one band with both spins which would hold as many carriers.", "Spin–orbit coupling on its heavy atoms can change the masses markedly.", "The moments are held in their order, which a real crystal may have lost at 300 K. Another order, even of nearly the same energy, can halve or double a heavy mass.", "Values are capped at 50 mₑ. A heavier mass is only rough, and the interpolation's noise can make it far too light.", "Coordinates of k are in the reciprocal axes of the conventional cell.", "The remaining notes are on the crystal's structure and ground state.", "r²SCAN puts Eu's filled 4f levels too high, which narrows the gap of a compound of divalent Eu or closes it, and its volume can be 5% too small. It also binds trivalent Eu too weakly, by about 0.6 eV for each Eu atom beyond its usual error, in our test against measurement.", "Beside the open 4f shell of trivalent Ce, Eu or Yb, the gap in r²SCAN usually opens at the 4f levels, and was 4 to 8 times too narrow in our tests on five oxides.", "r²SCAN can choose the wrong magnetic order, or give one to a crystal that really has none."], "caution": "Some of these results are doubtful; see the notes after them.", "structure": {"cell": {"a": 5.461, "c": 23.326}, "sites": [["Sr", "8g", 0, 0.5, 0.0998], ["Eu", "4b", 0, 0.5, 0.25], ["Cu", "8f", 0, 0, 0.1796], ["Nb", "4c", 0, 0, 0], ["O", "8f", 0, 0, 0.0836], ["O", "8h", 0.1831, 0.6831, 0], ["O", "16l", 0.2487, 0.7487, 0.3146]], "relaxed_in": "r²SCAN", "starting_structure": "a calculated one from the Materials Project"}, "values": {"electron_mass_mₑ": 24, "electron_masses_by_direction_mₑ": {"in the ab plane": 16, "along c": "over 50"}, "electron_density_of_states_mass_mₑ": 12, "effective_density_of_conduction_states_at_300_K_per_cm3": 1.1e+21, "conduction_bottom_at": "zone-boundary point k = (0, 0, 1)", "distance_to_the_next_conduction_band_of_its_spin_eV": 0.0, "distance_to_the_conduction_bottom_of_the_other_spin_eV": 0.34, "hole_mass_mₑ": 0.81, "hole_masses_by_direction_mₑ": {"in the ab plane": 0.54, "along c": "over 50"}, "hole_density_of_states_mass_mₑ": 3.6, "effective_density_of_valence_states_at_300_K_per_cm3": 1.7e+20, "valence_top_at": "near k = (0.49, 0, 0.16)", "distance_to_the_next_valence_band_of_its_spin_eV": 0.0, "distance_to_the_valence_top_of_the_other_spin_eV": 0.01}, "ground_state": {"method": "r²SCAN", "program": "dft", "energy_above_hull_meV_per_atom": 0, "magnetic_order": "ferrimagnetic", "kind_of_order_is_decided_in_this_method": false}, "notes_on_the_results": {"notes": ["Electrons, whose edge lies at the zone-boundary point k = (0, 0, 1): 16.2 mₑ in the ab plane and 1600 along c, with a harmonic mean of 24.2. Their density-of-states mass, that of one band with both spins which would hold as many carriers as all their valleys do, is 12.3 mₑ. At the edge's own wavevector, the next band of its spin lies 0.29 eV higher. Among the states within 0.1 eV of the edge, that vertical distance falls to zero. The other spin's edge lies about 0.34 eV higher.", "Holes, whose edge lies at a point near k = (0.49, 0, 0.16): 0.54 mₑ in the ab plane and over 120 along c, with a harmonic mean of 0.81. Their density-of-states mass, that of one band with both spins which would hold as many carriers as all their valleys do, is 3.57 mₑ. At the edge's own wavevector, the next band of its spin lies 0.02 eV lower. Among the states within 0.1 eV of the edge, that vertical distance falls to zero. The other spin's edge lies about 0.01 eV lower.", "HSE06 puts the conduction bottom at Γ, so the electrons' masses may differ from these.", "HSE06 puts the valence top at zone-boundary point k = (0.5, 0, 0.5), so the holes' masses may differ from these.", "The gap of these bands, 0.21 eV, is well under HSE06's, 2.60, but HSE06 can overstate the gaps of such compounds, so either may be the nearer.", "The real crystal may be a metal, without these band edges.", "The remaining notes are on the crystal's structure and ground state.", "Its Eu has a moment of about 6 μB, which marks it as trivalent, or nearly so. The real trivalent ion has no moment in its ground state, since its orbital moment, which is left out here, cancels its spin. r²SCAN also puts its one empty majority-spin 4f level at or just above the Fermi level, which closes any real gap or makes it far too narrow.", "The magnetic order is undecided, since the states that were compared may fill their orbitals differently."], "on_the_method": {"known_error": "We have no test on magnets or on bands as narrow as its electrons', whose masses depend strongly on the functional, and whose real carriers often hop as small polarons."}}, "run_times": {"this_property": ["r²SCAN single point with band energies, 9 runs (28 atoms, 147 k-points, spin-polarised): from 13 s (bands at 2 k-points) to 1.7 min (bands at 253 k-points) on 16 vCPUs (AMD EPYC), summing to 10 min.", "BoltzTraP2, band interpolation and Boltzmann transport (28 atoms, 12 bands, 693 irreducible k-points): 17 s on 4 vCPUs (AMD EPYC).", "Together these used 2.8 vCPU-hours."]}}